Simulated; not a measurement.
{"material": "amorphous SiO₂/largely crystalline HfO₂ with an oxide layer of 50% Ca and 50% Mg, at 10.9×10¹⁴ cations/cm²", "family": "thinner and thicker dipole layers between amorphous silica and largely crystalline hafnia", "design": {"dopant": "Ca", "codopant": "Mg", "share": 50, "cations": 12}, "added_cations_1e14_per_cm2": {"Ca": 5.44, "Mg": 5.44}, "method": "Learned potentials made this structure. NEP89 quenched the two films, and PET-MAD relaxed them, and then, with every mass set to 25 u, melted the middle of the stack at 5000 K, held it at 3200 K for 4.5 ps, cooled it to 1400 K in 9 ps and then to 100 K, and relaxed it. r²SCAN at 500 eV (PAW, Γ point, dipole correction) then relaxed it for up to 12 steps, towards 0.12 eV/Å. Atoms tagged 0 stayed where the potentials put them, and those tagged 2 moved as one body. The undoped stacks' and crystalline oxides' values were calculated beforehand in the DFT code, with the same PAW files. A threshold shift is the vacuum step of a blank, which is the same stack with a layer of HfO₂, less this stack's. The blank's layer has as many cations as this one. What HSE06 adds to the blank is taken from a blank with eight. No cell was tested for whether bonds still join the silica to the hafnia.", "check_against_measurements": "At this dose the method failed its check. With La, Al and Y, mean shifts from the blank were 0.37 V off, where predicting no shift gives 0.29, though the three came out in the measured order. From the stack with no layer, which wasn't the check's zero, they were 0.20 V off. The measured values were interpolated or scaled from other doses, and the other elements and quantities are unchecked at this one. No measured shift was compared for Ca. Measured with Mg alone, in other stacks: −0.2 V (Ritzenthaler et al., ICICDT 2015) and −0.5 V (Sato et al., VLSI Symposium 2008), both at unknown doses.", "limits": "There is no silicon channel, gate metal or fixed charge, and the layer was put at the interface by hand. The potentials have no explicit long-range electrostatics. PET-MAD's energies favour large dipoles more than r²SCAN's do, so it probably exaggerates differences between layers. The slab's free faces can set its gap. The melt's height is fixed by an assumed volume for each oxide, which the added thickness mostly repeats.", "note": "This is one small glass. Its step scatters from glass to glass by 0.6 to 1.2 V, depending on the layer, so only the mean of many is a prediction. A state's shares are as the DFT code divides it among the atoms, and another division would give other shares.", "zero_of_the_shifts": "The blank only adds HfO₂ to HfO₂, which should shift nothing, yet its vacuum step lies 0.41 ± 0.05 V from that of the stack with no layer, for an unknown cause. So the zero of these shifts is unsure by about that much, and those from the blank were mostly more negative than the measured ones.", "threshold_shift_of_all_cells_V": {"mean": -1.0, "standard_error": 0.08, "cells": 127, "mean_from_the_stack_with_no_layer": -0.579}, "r2SCAN": {"vacuum_step_hafnia_less_silica_eV": -2.077, "slab_gap_eV": 3.558, "highest_filled_state_shares": {"Si": 0.04, "O": 0.94, "Hf": 0.0, "Ca": 0.02, "Mg": 0.0}, "lowest_empty_state_shares": {"Si": 0.0, "O": 0.47, "Hf": 0.47, "Ca": 0.03, "Mg": 0.03}, "threshold_shift_V": 0.39, "largest_force_left_eV_per_angstrom": 0.088, "dopants": {"Ca": {"effective_coordination_number": 5.17, "oxygen_bond_angstrom": 2.395, "share_of_its_oxygens_on_Si": 0.31, "share_of_its_oxygens_on_Hf": 0.75}, "Mg": {"effective_coordination_number": 3.97, "oxygen_bond_angstrom": 1.998, "share_of_its_oxygens_on_Si": 0.14, "share_of_its_oxygens_on_Hf": 0.91}}, "Si_O_Si_bridges": 43, "oxygens_on_one_Si": 10, "O_O_bonds": 0}, "structure_from_the_learned_potentials": {"cell_angstrom": [10.5, 10.5, 29.0], "elements": "Si O Si O O O O O O Si O O O O Si Si O Si O Si O O O O Si O Si Si O O Si O O Si Si Si O O O Si O Si O O O Si Si Si Si O O O O O O O O O O O Si Si O O Si O O Si O O O O Hf O O O O O O O O O O O Hf Hf Hf O Hf O O O O O Hf Hf O O Hf O Hf O O O Hf O O O O Hf Hf O O Hf O O O O Hf Hf O O Hf Hf O O Hf O O Hf O O O Hf Hf O O O Hf O Hf O Hf O Ca Ca Mg O Mg Mg O Mg O Mg Ca Ca Ca O O Ca O O O Mg O O O O", "tags": "111010101100101011100001100001100000100110101101111001101110001000011100111121222112111212221112212122221211222122212111211211122111122112212222111111111111111111111111", "positions_angstrom": [[5.724, 0.128, 14.51], [0.201, 0.65, 10.286], [2.519, 8.57, 11.614], [9.895, 1.526, 6.074], [5.587, 5.494, 11.18], [2.95, 8.216, 5.352], [5.434, 1.559, 15.276], [3.954, 6.67, 8.777], [1.165, 4.396, 12.597], [0.325, 0.33, 11.91], [7.539, 0.433, 5.306], [5.524, 9.154, 5.277], [1.576, 9.779, 12.083], [8.316, 4.594, 7.718], [6.3, 6.821, 10.491], [4.426, 3.384, 8.6], [5.16, 0.418, 13.034], [7.182, 4.791, 8.77], [1.487, 2.788, 10.441], [0.412, 2.685, 6.617], [1.203, 8.597, 7.263], [1.874, 0.763, 8.241], [1.94, 2.366, 6.201], [9.776, 6.088, 11.007], [8.696, 6.508, 12.139], [10.326, 4.081, 6.052], [7.068, 9.426, 5.747], [8.041, 10.284, 8.347], [0.317, 2.795, 8.246], [5.462, 8.159, 10.107], [0.711, 3.088, 11.876], [9.375, 7.399, 7.298], [2.1, 6.208, 6.846], [9.219, 7.242, 5.68], [4.06, 9.236, 6.007], [2.875, 1.327, 7.052], [0.928, 1.67, 12.706], [3.12, 4.274, 8.272], [8.546, 5.795, 5.355], [8.122, 3.73, 11.561], [7.934, 3.382, 15.254], [1.636, 7.568, 6.074], [7.458, 7.394, 11.516], [5.764, 4.244, 8.247], [7.846, 4.087, 10.039], [5.286, 3.868, 11.527], [8.265, 1.59, 6.183], [4.199, 8.249, 9.059], [0.572, 6.787, 10.361], [4.599, 3.156, 10.223], [7.627, 10.198, 9.851], [0.289, 7.352, 5.147], [3.415, 0.221, 6.008], [1.524, 7.248, 11.596], [3.054, 8.834, 10.079], [9.588, 9.929, 8.011], [6.992, 6.354, 9.119], [6.7, 3.036, 11.945], [9.529, 3.007, 11.716], [7.849, 1.303, 7.761], [10.303, 8.498, 8.061], [2.657, 5.803, 8.321], [1.421, 5.878, 9.361], [7.112, 9.356, 7.379], [8.732, 4.411, 6.174], [4.313, 8.902, 7.558], [8.168, 8.371, 5.146], [0.964, 1.715, 9.302], [9.446, 10.457, 12.623], [0.039, 8.097, 9.6], [4.19, 2.051, 7.697], [7.878, 3.098, 5.681], [7.826, 10.073, 18.031], [8.074, 5.055, 12.572], [0.941, 0.11, 20.091], [7.48, 8.213, 19.327], [0.723, 4.206, 23.853], [2.46, 2.058, 17.936], [4.225, 4.206, 23.853], [0.724, 9.455, 23.854], [9.476, 1.797, 21.844], [4.696, 3.149, 19.832], [0.14, 2.756, 19.398], [7.725, 9.454, 23.853], [5.809, 1.471, 19.73], [9.332, 4.396, 16.194], [5.616, 7.578, 19.833], [4.226, 9.454, 23.854], [2.371, 6.512, 19.426], [5.976, 9.772, 22.034], [5.973, 1.799, 21.844], [9.476, 9.771, 22.033], [5.824, 6.384, 18.237], [2.272, 7.809, 15.381], [4.277, 7.794, 14.569], [2.474, 8.304, 23.424], [4.222, 7.014, 23.791], [7.488, 0.329, 19.985], [9.476, 3.055, 23.426], [9.045, 5.031, 18.093], [4.225, 5.64, 22.323], [7.727, 4.205, 23.854], [7.727, 7.013, 23.794], [4.226, 1.765, 23.801], [1.002, 8.622, 16.633], [2.475, 4.524, 22.035], [3.75, 8.206, 19.407], [4.254, 0.356, 20.277], [9.476, 4.519, 22.031], [5.975, 3.054, 23.427], [9.476, 8.304, 23.425], [7.458, 3.04, 19.498], [0.725, 7.013, 23.798], [4.226, 0.392, 22.328], [2.469, 7.05, 21.84], [1.06, 7.736, 18.477], [0.726, 1.764, 23.799], [7.957, 1.015, 16.794], [3.696, 0.94, 16.678], [8.1, 8.093, 14.956], [2.477, 1.802, 21.846], [5.798, 3.981, 17.359], [9.203, 4.059, 19.802], [2.475, 3.056, 23.428], [10.445, 2.35, 16.631], [9.812, 9.964, 18.117], [0.561, 1.17, 18.252], [5.976, 4.522, 22.036], [5.976, 7.048, 21.842], [6.005, 4.506, 19.299], [4.403, 5.815, 20.249], [0.789, 5.467, 20.229], [7.632, 5.519, 20.256], [7.726, 0.39, 22.326], [0.725, 5.641, 22.324], [2.932, 2.114, 15.297], [4.392, 5.949, 15.237], [7.725, 1.763, 23.796], [0.727, 0.392, 22.327], [2.027, 10.235, 17.168], [7.727, 5.639, 22.324], [9.478, 7.047, 21.842], [5.975, 8.305, 23.424], [2.476, 9.776, 22.037], [9.218, 0.952, 14.888], [7.249, 10.03, 11.882], [7.72, 6.763, 17.731], [3.601, 8.117, 12.727], [2.702, 9.784, 19.902], [4.092, 2.089, 13.7], [7.454, 8.528, 16.797], [1.675, 3.289, 16.225], [7.256, 10.061, 14.407], [4.43, 5.372, 17.03], [1.132, 6.175, 13.814], [2.451, 3.278, 19.886], [9.834, 8.561, 19.987], [9.322, 7.235, 13.406], [8.278, 6.171, 15.813], [6.396, 5.057, 14.406], [2.807, 5.182, 18.098], [4.503, 3.783, 12.905], [9.931, 9.006, 15.503], [6.671, 2.417, 16.533], [4.64, 9.694, 15.415], [5.411, 0.925, 17.84], [0.618, 4.823, 15.553], [6.281, 7.506, 14.198]]}, "structure_after_r2SCAN": {"cell_angstrom": [10.5, 10.5, 29.0], "elements": "Si O Si O O O O O O Si O O O O Si Si O Si O Si O O O O Si O Si Si O O Si O O Si Si Si O O O Si O Si O O O Si Si Si Si O O O O O O O O O O O Si Si O O Si O O Si O O O O Hf O O O O O O O O O O O Hf Hf Hf O Hf O O O O O Hf Hf O O Hf O Hf O O O Hf O O O O Hf Hf O O Hf O O O O Hf Hf O O Hf Hf O O Hf O O Hf O O O Hf Hf O O O Hf O Hf O Hf O Ca Ca Mg O Mg Mg O Mg O Mg Ca Ca Ca O O Ca O O O Mg O O O O", "tags": "111010101100101011100001100001100000100110101101111001101110001000011100111121222112111212221112212122221211222122212111211211122111122112212222111111111111111111111111", "positions_angstrom": [[5.709, 0.116, 14.43], [0.176, 0.645, 10.261], [2.501, 8.569, 11.565], [9.895, 1.526, 6.074], [5.592, 5.507, 11.156], [2.95, 8.216, 5.352], [5.424, 1.546, 15.184], [3.954, 6.67, 8.777], [1.157, 4.349, 12.588], [0.291, 0.3, 11.874], [7.539, 0.433, 5.306], [5.524, 9.154, 5.277], [1.561, 9.772, 12.052], [8.316, 4.594, 7.718], [6.301, 6.834, 10.456], [4.426, 3.384, 8.6], [5.152, 0.402, 12.952], [7.175, 4.808, 8.752], [1.504, 2.75, 10.443], [0.412, 2.685, 6.617], [1.203, 8.597, 7.263], [1.874, 0.763, 8.241], [1.94, 2.366, 6.201], [9.778, 6.052, 10.957], [8.71, 6.49, 12.087], [10.326, 4.081, 6.052], [7.068, 9.426, 5.747], [8.041, 10.284, 8.347], [0.317, 2.795, 8.246], [5.455, 8.17, 10.099], [0.692, 3.055, 11.853], [9.375, 7.399, 7.298], [2.1, 6.208, 6.846], [9.219, 7.242, 5.68], [4.06, 9.236, 6.007], [2.875, 1.327, 7.052], [0.86, 1.639, 12.694], [3.12, 4.274, 8.272], [8.546, 5.795, 5.355], [8.113, 3.723, 11.54], [7.94, 3.33, 15.129], [1.636, 7.568, 6.074], [7.48, 7.378, 11.467], [5.764, 4.244, 8.247], [7.82, 4.115, 10.034], [5.288, 3.886, 11.5], [8.265, 1.59, 6.183], [4.193, 8.25, 9.049], [0.569, 6.775, 10.335], [4.599, 3.148, 10.219], [7.628, 10.183, 9.843], [0.289, 7.352, 5.147], [3.415, 0.221, 6.008], [1.522, 7.237, 11.566], [3.031, 8.843, 10.037], [9.588, 9.929, 8.011], [6.978, 6.374, 9.077], [6.691, 3.037, 11.931], [9.518, 2.995, 11.666], [7.849, 1.303, 7.761], [10.303, 8.498, 8.061], [2.657, 5.803, 8.321], [1.416, 5.862, 9.348], [7.112, 9.356, 7.379], [8.732, 4.411, 6.174], [4.313, 8.902, 7.558], [8.168, 8.371, 5.146], [0.959, 1.705, 9.291], [9.415, 10.407, 12.578], [0.043, 8.099, 9.599], [4.19, 2.051, 7.697], [7.878, 3.098, 5.681], [7.825, 10.028, 17.923], [8.085, 5.047, 12.547], [0.937, 0.053, 19.966], [7.481, 8.159, 19.224], [0.72, 4.126, 23.726], [2.438, 2.023, 17.818], [4.222, 4.126, 23.726], [0.721, 9.375, 23.726], [9.473, 1.717, 21.716], [4.684, 3.084, 19.71], [0.108, 2.701, 19.263], [7.722, 9.374, 23.725], [5.802, 1.41, 19.605], [9.311, 4.384, 16.058], [5.619, 7.514, 19.713], [4.223, 9.375, 23.726], [2.366, 6.455, 19.31], [5.972, 9.692, 21.906], [5.97, 1.719, 21.717], [9.473, 9.692, 21.905], [5.818, 6.335, 18.108], [2.285, 7.798, 15.298], [4.282, 7.79, 14.475], [2.471, 8.224, 23.297], [4.218, 6.935, 23.664], [7.483, 0.268, 19.874], [9.473, 2.975, 23.299], [9.02, 4.975, 17.96], [4.222, 5.56, 22.196], [7.724, 4.125, 23.727], [7.724, 6.933, 23.666], [4.223, 1.685, 23.673], [1.002, 8.594, 16.533], [2.472, 4.444, 21.908], [3.75, 8.14, 19.29], [4.257, 0.278, 20.152], [9.473, 4.439, 21.904], [5.972, 2.974, 23.3], [9.473, 8.224, 23.297], [7.444, 2.99, 19.362], [0.722, 6.933, 23.67], [4.224, 0.313, 22.2], [2.466, 6.97, 21.712], [1.069, 7.698, 18.372], [0.723, 1.684, 23.672], [7.975, 1.003, 16.733], [3.686, 0.918, 16.562], [8.107, 8.086, 14.849], [2.474, 1.722, 21.718], [5.762, 3.935, 17.224], [9.189, 4.012, 19.671], [2.472, 2.976, 23.301], [10.438, 2.296, 16.49], [9.813, 9.907, 17.996], [0.543, 1.131, 18.11], [5.973, 4.442, 21.908], [5.973, 6.968, 21.714], [5.985, 4.442, 19.163], [4.404, 5.75, 20.122], [0.785, 5.39, 20.101], [7.612, 5.462, 20.131], [7.723, 0.31, 22.199], [0.722, 5.562, 22.196], [2.921, 2.084, 15.184], [4.385, 5.948, 15.125], [7.722, 1.683, 23.668], [0.724, 0.312, 22.2], [2.029, 10.201, 17.045], [7.724, 5.559, 22.197], [9.475, 6.967, 21.714], [5.972, 8.225, 23.296], [2.473, 9.696, 21.909], [9.206, 0.964, 14.786], [7.204, 10.021, 11.848], [7.71, 6.721, 17.603], [3.611, 8.124, 12.646], [2.697, 9.73, 19.75], [4.101, 2.086, 13.606], [7.463, 8.485, 16.695], [1.651, 3.248, 16.096], [7.242, 10.061, 14.345], [4.412, 5.348, 16.908], [1.173, 6.153, 13.758], [2.435, 3.219, 19.755], [9.829, 8.519, 19.865], [9.355, 7.213, 13.343], [8.249, 6.14, 15.686], [6.377, 5.044, 14.314], [2.8, 5.139, 17.984], [4.509, 3.813, 12.881], [9.934, 8.977, 15.411], [6.678, 2.386, 16.426], [4.628, 9.679, 15.332], [5.405, 0.877, 17.722], [0.613, 4.814, 15.475], [6.281, 7.519, 14.089]]}, "run_times": ["melt and quench of 2 cells with the learned potential PET-MAD, 64 runs (168 atoms): 3,122 to 6,261 s each on 4 vCPUs (AMD EPYC, Intel Xeon).", "r²SCAN relaxation, 127 runs (168 atoms): 114 to 1,164 s each on 16 vCPUs (AMD EPYC, Intel Xeon).", "HSE06 single point, 4 runs (168 atoms): 612 to 856 s each on 16 vCPUs (AMD EPYC, Intel Xeon)."]}